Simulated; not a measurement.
{"material": "amorphous Sn₆₆Zn₂₇Hf₇ oxide", "family": "amorphous oxide semiconductors", "design": {"base": "Sn", "second": "Zn", "second_percent": 27, "third": "Hf", "third_percent": 7, "fourth": null, "fourth_percent": 0}, "nominal_atomic_percent": {"Hf": 2.56, "O": 63.37, "Sn": 24.18, "Zn": 9.89}, "method": "One cell of this glass, which learned potentials quenched from the melt and DFT then relaxed. One cell's values scatter about the glass's. Springs kept the hot anions from pairing. So fast a quench leaves more disorder than a real glass has, and the composition may really crystallise or unmix. VASP then calculated the cells in r²SCAN+rVV10 at one k-point, without spin. A cell counts as relaxed if no force is over 0.15 eV/Å. A learned potential proposes how the ions follow a strain or a field, and directions in which it slides are pinned. That can leave one cell's modulus a fifth too high. The moduli are Voigt's averages, an upper bound. Neighbours are counted within 1.32 times the cation's usual distance to its three nearest anions, and their means are over the cations. The mean bond length averages each kind of bond's median. The formation energy is from the elements' crystals and molecules, whose runs had their own cutoff and k-meshes, with no correction. The electrons' responses are plain r²SCAN's. The spectrum is of independent electrons on a finer mesh, with the empty bands raised by HSE06's shift. Tauc's line is fitted where α is 30,000 to 200,000 per cm, and no gap is given where it ends well below the cells' lowest transitions. The index is at 633 nm, from ε∞ in a finite field, with that spectrum's dispersion.", "check_against_measurements": {"summary": "Against measurements on dense films and bulk glasses of oxides and oxynitrides, this method's mean error, and its root-mean-square error in a change, were: density 1% low and 5% (45 cases); Young's modulus 18% low and 21% (29 cases); index 1% high and 3% (34 cases); dielectric constant κ 3% low and 37% (76 cases); Tauc gap 13% low and 23% (31 cases, and 1 with no value). Over amorphous materials of all sorts, they were 1% high and 2% for 50 bond lengths, and 1% high and 13% for 53 coordination numbers. No formation energy or thermal conductivity was compared.", "properties": {"density": {"bar": "met", "least_change_taken_as_resolved": "12%"}, "Young's modulus": {"bar": "missed, with an error in a change of 21% (23% among films), against a bar of 11% and 64% for predicting no change", "least_change_taken_as_resolved": "26%"}, "refractive index": {"bar": "missed, with an error in a change of 4.1% among films, against a bar of 3.5% and 19% for predicting no change", "least_change_taken_as_resolved": "7%"}, "dielectric constant κ": {"bar": "missed, with an error in a change of 37% (45% among films), against a bar of 15% and 90% for predicting no change", "least_change_taken_as_resolved": "57%"}, "mean bond length": {"bar": "missed, with an error in a change of 2.7% among films, against a bar of 2% and 22% for predicting no change", "least_change_taken_as_resolved": "4%"}, "mean coordination number": {"bar": "missed, with an error in a change of 13% (15% among films), against a bar of 10% and 69% for predicting no change", "least_change_taken_as_resolved": "17%"}}}, "atoms_in_the_cell": {"Hf": 3, "O": 64, "Sn": 24, "Zn": 10}, "density_g_per_cm3": 6.673, "youngs_modulus_gpa": 136.326, "mean_coordination": 5.514, "mean_bond_length_angstrom": 2.058, "formation_energy_ev_per_atom": -1.885, "bulk_modulus_gpa": 111.692, "shear_modulus_gpa": 52.572, "failures": [], "structure_from_the_learned_potential": {"cubic_cell_side_angstrom": 10.812, "positions_angstrom": {"Hf": [[6.489, 10.024, 4.082], [2.836, 4.356, 10.194], [1.543, 8.821, 4.636]], "O": [[6.025, 5.941, 5.512], [8.327, 6.351, 7.45], [10.025, 3.885, 1.925], [9.315, 0.667, 2.741], [7.928, 9.654, 5.221], [9.792, 8.583, 7.05], [6.975, 10.309, 10.786], [1.211, 3.127, 3.983], [0.721, 4.443, 10.071], [6.688, 1.787, 9.344], [9.23, 6.544, 4.332], [4.664, 10.807, 4.903], [2.388, 2.311, 9.951], [5.709, 0.277, 7.575], [8.447, 0.851, 7.2], [6.498, 3.1, 1.528], [2.922, 10.402, 1.385], [0.428, 5.708, 7.543], [6.874, 1.441, 4.792], [6.507, 0.467, 2.424], [0.37, 10.673, 7.327], [1.33, 2.896, 7.367], [4.404, 8.614, 8.748], [4.593, 7.794, 0.797], [1.801, 5.587, 1.182], [0.885, 1.863, 1.512], [5.851, 5.891, 8.176], [7.256, 8.808, 8.206], [1.581, 0.015, 4.088], [9.266, 10.296, 9.676], [6.863, 7.11, 10.477], [5.519, 8.554, 5.824], [9.484, 6.518, 1.67], [4.199, 3.668, 8.542], [6.653, 3.423, 6.979], [10.342, 9.333, 1.39], [6.812, 5.75, 2.284], [0.937, 7.145, 5.627], [1.613, 8.283, 8.409], [1.89, 8.008, 0.298], [3.974, 5.986, 2.977], [9.346, 3.953, 6.709], [7.986, 8.922, 2.242], [1.049, 7.727, 2.959], [3.284, 3.529, 1.299], [10.358, 9.252, 4.456], [3.088, 6.058, 9.009], [5.857, 8.213, 3.339], [8.514, 1.66, 0.555], [9.927, 1.419, 5.188], [10.474, 2.085, 9.246], [5.264, 3.868, 3.894], [8.98, 4.251, 9.569], [3.223, 0.53, 7.897], [3.803, 1.546, 2.899], [3.452, 5.842, 6.065], [4.647, 5.204, 0.134], [4.534, 1.211, 10.631], [10.068, 7.556, 9.787], [1.29, 10.434, 9.851], [3.983, 2.855, 6.025], [3.321, 8.429, 3.583], [2.891, 8.65, 6.192], [8.322, 3.54, 4.047]], "Sn": [[4.741, 1.762, 8.615], [2.82, 7.247, 1.866], [2.171, 6.817, 7.284], [4.961, 6.848, 9.713], [8.668, 5.11, 2.897], [10.604, 3.94, 8.252], [8.215, 2.526, 5.917], [9.578, 10.383, 6.025], [5.101, 4.472, 2.02], [2.9, 1.554, 1.027], [1.363, 1.193, 8.525], [5.007, 4.603, 6.737], [6.382, 1.391, 0.539], [4.944, 2.033, 4.45], [10.724, 9.182, 8.801], [7.448, 10.709, 8.71], [0.231, 1.403, 3.462], [4.66, 7.082, 4.605], [9.939, 3.028, 0.133], [6.53, 7.647, 1.541], [9.826, 8.062, 2.903], [4.35, 9.759, 6.97], [9.895, 6.666, 6.289], [8.806, 10.467, 0.944]], "Zn": [[1.235, 9.776, 0.944], [2.078, 3.094, 5.649], [7.623, 4.635, 8.233], [2.833, 9.064, 9.749], [1.359, 4.096, 2.32], [3.422, 10.479, 3.286], [8.278, 7.493, 9.217], [0.287, 6.464, 0.149], [7.819, 1.996, 2.947], [6.743, 7.402, 6.869]]}}, "structure_relaxed_by_dft": {"cubic_cell_side_angstrom": 10.8, "positions_angstrom": {"Hf": [[6.476, 10.008, 4.091], [2.828, 4.353, 10.176], [1.548, 8.821, 4.639]], "O": [[6.034, 5.925, 5.493], [8.315, 6.338, 7.447], [10.001, 3.876, 1.925], [9.29, 0.668, 2.74], [7.918, 9.632, 5.231], [9.792, 8.566, 7.051], [6.955, 10.288, 10.776], [1.193, 3.131, 3.98], [0.717, 4.448, 10.06], [6.693, 1.797, 9.338], [9.213, 6.534, 4.328], [4.654, 10.79, 4.905], [2.369, 2.316, 9.944], [5.717, 0.276, 7.559], [8.445, 0.851, 7.197], [6.495, 3.095, 1.528], [2.94, 10.388, 1.357], [0.418, 5.702, 7.546], [6.864, 1.432, 4.79], [6.48, 0.453, 2.422], [0.381, 10.661, 7.313], [1.335, 2.903, 7.36], [4.403, 8.614, 8.737], [4.584, 7.795, 0.791], [1.808, 5.57, 1.181], [0.878, 1.857, 1.507], [5.846, 5.878, 8.16], [7.248, 8.798, 8.2], [1.587, 0.021, 4.074], [9.262, 10.289, 9.678], [6.861, 7.088, 10.462], [5.504, 8.542, 5.813], [9.482, 6.502, 1.665], [4.187, 3.671, 8.527], [6.635, 3.397, 6.976], [10.332, 9.336, 1.399], [6.804, 5.746, 2.271], [0.935, 7.122, 5.613], [1.618, 8.265, 8.424], [1.88, 8.01, 0.305], [3.978, 5.982, 2.97], [9.341, 3.945, 6.694], [7.98, 8.907, 2.239], [1.05, 7.717, 2.965], [3.295, 3.524, 1.285], [10.349, 9.237, 4.456], [3.09, 6.047, 8.992], [5.85, 8.205, 3.332], [8.503, 1.652, 0.545], [9.917, 1.414, 5.182], [10.464, 2.078, 9.234], [5.246, 3.864, 3.889], [8.964, 4.243, 9.566], [3.228, 0.546, 7.876], [3.792, 1.548, 2.888], [3.458, 5.853, 6.057], [4.638, 5.205, 0.127], [4.528, 1.225, 10.596], [10.056, 7.554, 9.795], [1.296, 10.431, 9.843], [3.984, 2.852, 6.022], [3.312, 8.417, 3.588], [2.868, 8.662, 6.205], [8.304, 3.546, 4.053]], "Sn": [[4.759, 1.775, 8.579], [2.808, 7.238, 1.865], [2.159, 6.809, 7.279], [4.958, 6.845, 9.698], [8.654, 5.108, 2.895], [10.586, 3.932, 8.243], [8.208, 2.518, 5.909], [9.571, 10.366, 6.025], [5.093, 4.468, 2.012], [2.899, 1.553, 1.017], [1.369, 1.193, 8.508], [5.005, 4.602, 6.716], [6.367, 1.383, 0.54], [4.934, 2.025, 4.441], [10.722, 9.171, 8.802], [7.447, 10.698, 8.704], [0.224, 1.4, 3.455], [4.665, 7.064, 4.592], [9.931, 3.016, 0.134], [6.516, 7.643, 1.529], [9.82, 8.05, 2.896], [4.345, 9.754, 6.966], [9.879, 6.656, 6.282], [8.786, 10.453, 0.95]], "Zn": [[1.231, 9.782, 0.956], [2.078, 3.106, 5.638], [7.601, 4.622, 8.24], [2.847, 9.064, 9.766], [1.362, 4.086, 2.32], [3.434, 10.461, 3.265], [8.275, 7.476, 9.206], [0.276, 6.435, 0.151], [7.798, 2.005, 2.943], [6.74, 7.399, 6.859]]}}, "run_times": ["melt and quench on the learned potential PET-MAD-S 1.6 (with VASP's single points, to correct its pressure), 6 runs (101 atoms): 4,725 to 6,270 s each on 16 vCPUs (AMD EPYC).", "r²SCAN+rVV10 relaxation in VASP, 6 runs (101 atoms): 659 to 1,111 s each on 16 vCPUs (AMD EPYC, Intel Xeon).", "r²SCAN response to a field in VASP, 4 runs (101 atoms): 2,262 to 4,126 s each on 16 vCPUs (AMD EPYC).", "r²SCAN+rVV10 force constants in VASP, 4 runs (101 atoms): 1,541 to 3,719 s each on 16 vCPUs (AMD EPYC, Intel Xeon).", "r²SCAN+rVV10 elastic constants in VASP, 6 runs (101 atoms): 2,700 to 7,951 s each on 16 vCPUs (AMD EPYC, Intel Xeon).", "HSE06 levels in VASP, 4 runs (101 atoms): 360 to 408 s each on 16 vCPUs (AMD EPYC).", "r²SCAN optical spectrum in VASP, 4 runs (101 atoms): 1,590 to 2,907 s each on 16 vCPUs (AMD EPYC, Intel Xeon)."]}